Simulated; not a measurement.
{"formula": "La8AuSn2", "space_group": "C2/m", "property": "Mössbauer parameters", "of": {"nucleus": "197Au"}, "method": {"name": "r²SCAN", "program": "dft", "known_error": "Those of linear gold(I) were 11 to 38% too small, and those of square-planar gold(III) up to 1.9 mm/s off, most of all where the measured one is near zero."}, "notes": ["Spin–orbit coupling is left out, which can move the gradients at and beside Au and Sn. In our tests it moved some heavy elements' by next to nothing, and Bi's in Bi₂Se₃ by over half.", "The line was fitted to shifts from −1.47 to +2.45 mm/s, so one outside that range may be further off."], "values": {"sites": {"Au": {"isomer_shift_mm_per_s": null, "quadrupole_splitting_mm_per_s": -0.66, "Vzz_1e21_V_per_m2": -6.18, "asymmetry": 0.04, "Vzz_axis": "towards a neighbouring La"}}}, "structure": {"cell": {"a": 20.315, "b": 5.311, "c": 7.069, "beta": 106.31}, "sites": [["La", "4i", 0.0902, 0, 0.4653], ["La", "4i", 0.1536, 0, 0.9932], ["La", "4i", 0.2827, 0, 0.6902], ["La", "4i", 0.4866, 0, 0.2168], ["Au", "2a", 0, 0, 0], ["Sn", "4i", 0.3234, 0, 0.2614]], "relaxed_in": "r²SCAN", "starting_structure": "a calculated one from the Alexandria database"}, "ground_state": {"method": "r²SCAN", "program": "dft", "energy_above_hull_meV_per_atom": null, "magnetic_order": "none"}, "notes_on_the_results": {"notes": ["The parameters are for atoms at rest. Velocities are for the γ ray of 77.3 keV. The splitting has the sign of eQVzz, for the ground level's tabulated quadrupole moment Q of +547 mb (Stone, IAEA, INDC(NDS)-0833, 2021).", "At Au the isomer shift comes out as +7.27 mm/s.", "By Löwdin's projections in the DFT code, Au's d orbitals hold 9.52 electrons, and dxy + dx²−y² − (dxz + dyz)/2 − dz² is −0.01, with z along the axis of Vzz. These counts move charge from anions to cations, so they compare only between sites with like neighbours, and to about 0.03 electron. A positive imbalance makes Vzz more positive, but uneven p orbitals, which aren't counted, often outweigh it.", "The isomer shift is against a source in Pt, from the density at the nucleus by a straight line that is fitted to the measured shifts of 12 sites. It misses those by nearly a fifth of their range, so the shift isn't given as a value.", "The remaining notes are on the crystal's structure and ground state.", "We don't give the energy above the hull, which is in doubt."]}, "run_times": {"this_property": ["r²SCAN single point with electric field gradients (11 atoms, 576 k-points): 1.9 min on 4 vCPUs (AMD EPYC).", "r²SCAN single point with electric field gradients on a coarser k-mesh as a check (11 atoms, 240 k-points): 57 s on 4 vCPUs (Intel Xeon).", "r²SCAN single point (11 atoms, 240 k-points): 26 s on 16 vCPUs (AMD EPYC).", "Together these used 18 vCPU-minutes."]}}